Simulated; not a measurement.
{"formula": "Ba2PuTcO6", "space_group": "Fm-3m", "property": "electric field gradients and quadrupole couplings", "method": {"name": "r²SCAN+U (U = 1 eV on Pu)", "program": "dft", "known_error": "In our tests on 74 crystals, none a known magnet or with a U, 83 quadrupole couplings lay typically 10% from the measured ones, but small ones can be far off, and in four salts with nearly degenerate d orbitals Fe's Mössbauer splittings were mostly 1.6 to 3 times too large."}, "notes": ["The gradients are for atoms at rest. Vzz is the tensor's principal value of largest size. A coupling is the size of eQVzz/h, for the isotope's tabulated quadrupole moment Q (Stone, IAEA, INDC(NDS)-0833, 2021).", "Spin–orbit coupling is left out, which can move the gradients at and beside Pu. In our tests it moved some heavy elements' by next to nothing, and Bi's in Bi₂Se₃ by over half.", "The remaining notes are on the crystal's structure and ground state.", "r²SCAN+U can choose the wrong magnetic order, or give one to a crystal that really has none."], "caution": "The crystal's structure or ground state is in some doubt; see the notes after the results.", "structure": {"cell": {"a": 8.445}, "sites": [["Ba", "8c", 0.25, 0.25, 0.25], ["Pu", "4a", 0, 0, 0], ["Tc", "4b", 0.5, 0.5, 0.5], ["O", "24e", 0.2614, 0, 0]], "relaxed_in": "r²SCAN+U (U = 1 eV on Pu)", "starting_structure": "a calculated one from the Alexandria database"}, "values": {"sites": {"Ba": {"Vzz_1e21_V_per_m2": 0.42, "asymmetry": 0.62, "isotope": "137Ba", "quadrupole_coupling_size_MHz": 2.37, "highest_NQR_line_MHz": 1.26}, "Pu": {"Vzz_1e21_V_per_m2": null}, "Tc": {"Vzz_1e21_V_per_m2": -1.27, "asymmetry": 0.48, "isotope": "99Tc", "quadrupole_coupling_size_MHz": 3.98, "highest_NQR_line_MHz": 0.65}, "O": {"Vzz_1e21_V_per_m2": 3.82, "asymmetry": 0.09, "Vzz_axis": "along its bonds to Pu and Tc", "isotope": "17O", "quadrupole_coupling_size_MHz": 2.36, "highest_NQR_line_MHz": 0.708}}}, "ground_state": {"method": "r²SCAN+U", "program": "dft", "energy_above_hull_meV_per_atom": 5, "magnetic_order": "antiferromagnetic"}, "notes_on_the_results": {"notes": ["In 10²¹ V/m², Vzz comes out as −16.5 (asymmetry 0.47) at Pu. That isn't given as a value, since the f shell may be partly filled, and this calculation can't be relied on for which of its orbitals are filled.", "Among the atoms of O, Vzz lies along 3 different directions.", "By Löwdin's projections, O's p orbital along the axis of Vzz holds 1.56 electrons, and the two across it 1.68 each on average. These counts move charge from anions to cations, so they compare only between sites with like neighbours, and to about 0.03 electron. In our tests an imbalance of under 0.2 electron followed the gradient poorly.", "The gradients are those of the magnetic state, whose order, uneven filling of the orbitals or slight distortion can give a site a gradient or an asymmetry that the structure's symmetry forbids. Where it makes a site's atoms differ, the largest is given. Vzz runs from +3.40 to +3.82 at O. An NQR line leaves out the hyperfine field of that order, which would split it.", "The remaining notes are on the crystal's structure and ground state.", "The ground state's moments on plutonium are the spins alone, without the orbital moments that spin–orbit coupling brings. The real moments on plutonium, and their order, may be quite different, or they may vanish.", "An order of the f orbitals strains the crystal by up to 0.4% and shifts atoms by up to 0.02 Å, which is averaged out in the structure that is given.", "The electrons with a U may settle in several states, and this is the lowest that a search found in this cell.", "The crystal has moments on Tc, which has no U, and in our tests on such compounds the gap in r²SCAN+U was typically a third of HSE06's."]}, "run_times": {"this_property": ["r²SCAN+U single point with electric field gradients (20 atoms, 140 k-points, spin-polarised): 39 s on 16 vCPUs (AMD EPYC).", "r²SCAN+U single point (20 atoms, 140 k-points, spin-polarised): 27 s on 16 vCPUs (AMD EPYC).", "Together these used 18 vCPU-minutes."]}}